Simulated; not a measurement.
{"formula": "SrAg6F8", "space_group": "R-3", "property": "relaxed structure and formation energy", "method": {"name": "r²SCAN", "program": "dft", "known_error": "On oxides and halides in our tests, it missed measured formation enthalpies by 0.07 eV per atom and volumes by 1% on average. Its competing phases and elements may have used one too. Put on one zero, their energies agreed within 0.13 meV per atom in nine of ten, but about one magnetic run in fifty ended in another state."}, "notes": ["A learned potential took the relaxation's first steps, and DFT finished it. No distortion of lower symmetry was looked for, except any that an order of spins or orbitals brings, so the crystal may be unstable against one.", "The hull is built from a list of measured and predicted phases of these elements, in the same method. Most of those were relaxed by a learned potential and then loosely by DFT, which in a few left the potential's cell as it was.", "In our tests the cohesive energies of 22 transition metals missed by 0.4 eV per atom on average, and a compound carries its elements' errors in proportion.", "A label such as F1 counts that element's sites, in the structure's order.", "The formation energy is relative to fcc Ag, fcc Sr (ferromagnetic in r²SCAN, unlike the real metal; the moments lower that metal by about 8 meV per Sr atom) and F₂ molecules.", "Our list of phases has no other structure of this formula, so none was compared.", "r²SCAN puts Cu's and Ag's filled d levels too high, so such a compound's gap is typically 1 to 2 eV too narrow, and can close."], "values": {"formation_energy_eV_per_atom": -1.717, "energy_above_hull_meV_per_atom": 58, "cohesive_energy_eV_per_atom": 3.45, "band_gap_eV": 1.19, "gap_is_direct": false, "least_direct_gap_eV": 1.26, "density_g_per_cm3": 6.28, "volume_Å3_per_atom": 15.62, "magnetic_order": "none", "dimensions_of_bonding": 3, "is_polar": false, "nearest_neighbours_Å": {"Ag–F": 2.25, "Sr–F": 2.5}, "neighbours": {"Ag": "4 F (2 at 2.25, 1 at 2.37 and 1 at 2.49 Å) and 3 Ag (1 at 2.88 and 2 at 2.98 Å) [AgF₄, with angles of 75 to 143°]", "Sr": "8 F (6 at 2.50 and 2 at 2.52 Å) [SrF₈ cube]", "F1": "3 Ag at 2.25 Å and 1 Sr at 2.52 Å", "F2": "3 Ag (1 at 2.25, 1 at 2.37 and 1 at 2.49 Å) and 1 Sr at 2.50 Å"}, "shortest_distances_of_other_pairs_Å": {"Ag–Sr": 3.9}, "lowest_mixture_of_other_formulas": [{"formula": "AgF", "space_group": "P6_3/mmc", "share_of_atoms": 0.8, "formation_energy_eV_per_atom": -1.159, "structure_is_from": "our own calculations"}, {"formula": "SrF2", "space_group": "Fm-3m", "share_of_atoms": 0.2, "formation_energy_eV_per_atom": -4.24, "structure_is_from": "the Materials Project"}], "energy_above_that_mixture_meV_per_atom": 58}, "structure": {"cell": {"a": 9.522, "c": 8.954}, "sites": [["Ag", "18f", 0.0041, 0.2192, 0.3805], ["Sr", "3a", 0, 0, 0], ["F", "6c", 0, 0, 0.2815], ["F", "18f", 0.0446, 0.7811, 0.101]], "relaxed_in": "r²SCAN", "before_relaxation": {"source": "a calculated one from the Alexandria database", "space_group": "R-3", "cell": {"a": 9.623, "c": 9.297}, "sites": [["Ag", "18f", 0.0059, 0.2193, 0.3842], ["Sr", "3a", 0, 0, 0], ["F", "6c", 0, 0, 0.2785], ["F", "18f", 0.0446, 0.7788, 0.098]]}}, "notes_on_the_results": {"notes": ["Through its 4 F, Ag shares an edge with 1 Sr, and corners with 8 Ag (Ag–F–Ag 77 to 109°) and 2 Sr. Through its 8 F, Sr shares edges with 6 Ag, and corners with 12 Ag.", "The AgF in the mixture lies 20 meV per atom below a measured form, which is in space group Fm-3m (COD 9008598).", "The relaxed crystal is itself among the listed phases, one from Alexandria.", "No lower state came from starting with parallel or opposed spins.", "The band gap is indirect, from a point near k = (0.24, 0.64, 0.23) to Γ. The least direct gap lies at Γ. Here k is in the reciprocal axes of the conventional cell."]}, "run_times": {"relaxation_and_ground_state": ["The learned potential PET-MAD, first guess at the structure, which DFT may not use (15 atoms): 16 s on 4 vCPUs (AMD EPYC).", "r²SCAN single point, 4 runs (15 atoms): from 12 s (28 k-points, light settings) to 26 s (160 k-points) on 4 vCPUs (AMD EPYC), summing to 78 s.", "r²SCAN relaxation (15 atoms, 54 k-points, 7 steps): 8 s on 16 vCPUs (AMD EPYC).", "r²SCAN single point with band energies (15 atoms, 54 k-points, bands at 63 k-points): 9 s on 16 vCPUs (AMD EPYC).", "r²SCAN single point with band energies (15 atoms, 54 k-points, bands at 18 k-points): 13 s on 4 vCPUs (AMD EPYC).", "Together these used 12 vCPU-minutes."]}}